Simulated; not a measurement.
{"material": "amorphous La₅₃Si₂₆Al₂₁ oxide", "family": "amorphous high-κ oxides", "design": {"base": "La", "second": "Si", "second_percent": 26, "third": "Al", "third_percent": 21, "fourth": null, "fourth_percent": 0, "nitrogen": 0}, "nominal_atomic_percent": {"Al": 7.98, "La": 20.15, "O": 61.98, "Si": 9.89}, "method": "The learned potential PET-MAD-S 1.6 cooled 6 melts of about 100 atoms (starting temperature 3800 to 4300 K) at 84 to 95 K/ps, with its pressure corrected to DFT's, to 45% of their starting temperature, and then to 300 K in a few ps. r²SCAN+rVV10 then relaxed each glass's atoms and volume at 0 K. Springs kept the hot anions from pairing. So fast a quench leaves more disorder than a real glass has, and the composition may really crystallise or unmix. VASP then calculated the cells in r²SCAN+rVV10 at one k-point, without spin. A learned potential proposes how the ions follow a strain or a field, and directions in which it slides are pinned. That can leave one cell's modulus a fifth too high. The moduli are Voigt's averages, an upper bound. Neighbours are counted within 1.32 times the cation's usual distance to its three nearest anions, and their means are over the cations. The mean bond length averages each kind of bond's median. The formation energy is from the elements' crystals and molecules, with no correction. The electrons' responses are plain r²SCAN's. The spectrum is of independent electrons on a finer mesh, with the empty bands raised by HSE06's shift. Tauc's line is fitted where α is 30,000 to 200,000 per cm, and no gap is given where it ends well below the cells' lowest transitions. The index is at 633 nm, from ε∞ in a finite field, with that spectrum's dispersion.", "check_against_measurements": {"summary": "Against measurements on dense films and bulk glasses of oxides and oxynitrides, this method's mean error, and its root-mean-square error in a change, were: density 1% low and 5% (45 cases); Young's modulus 18% low and 21% (29 cases); index 1% high and 3% (34 cases); dielectric constant κ 3% low and 37% (76 cases); Tauc gap 13% low and 23% (31 cases, and 1 with no value). Over amorphous materials of all sorts, they were 1% high and 2% for 50 bond lengths, and 1% high and 13% for 53 coordination numbers. No formation energy or thermal conductivity was compared.", "properties": {"density": {"bar": "met", "least_change_taken_as_resolved": "12%"}, "Young's modulus": {"bar": "missed, with an error in a change of 21% (23% among films), against a bar of 11% and 64% for predicting no change", "least_change_taken_as_resolved": "26%"}, "refractive index": {"bar": "missed, with an error in a change of 4.1% among films, against a bar of 3.5% and 19% for predicting no change", "least_change_taken_as_resolved": "7%"}, "dielectric constant κ": {"bar": "missed, with an error in a change of 37% (45% among films), against a bar of 15% and 90% for predicting no change", "least_change_taken_as_resolved": "57%"}, "Tauc gap": {"bar": "missed, with an error in a change of 23%, against a bar of 9% and 39% for predicting no change", "least_change_taken_as_resolved": "26%"}, "mean bond length": {"bar": "missed, with an error in a change of 2.7% among films, against a bar of 2% and 22% for predicting no change", "least_change_taken_as_resolved": "4%"}, "mean coordination number": {"bar": "missed, with an error in a change of 13% (15% among films), against a bar of 10% and 69% for predicting no change", "least_change_taken_as_resolved": "17%"}}}, "density_g_per_cm3": {"mean": 4.903, "standard_error": 0.046, "cells": 6}, "youngs_modulus_gpa": {"mean": 83.106, "standard_error": 5.599, "cells": 6}, "refractive_index": {"mean": 1.856, "standard_error": 0.011, "cells": 4}, "static_dielectric_constant": {"mean": 15.231, "standard_error": 0.313, "cells": 4}, "tauc_gap_ev": {"mean": 5.827, "standard_error": 0.027, "cells": 4}, "mean_coordination": {"mean": 5.705, "standard_error": 0.086, "cells": 6}, "mean_bond_length_angstrom": {"mean": 2.238, "standard_error": 0.006, "cells": 6}, "formation_energy_ev_per_atom": {"mean": -3.487, "standard_error": 0.004, "cells": 6}, "neighbours": {"Al": {"O": {"number": 4.125, "median_distance_angstrom": 1.764}}, "La": {"O": {"number": 7.167, "median_distance_angstrom": 2.514}}, "O": {"Al": {"number": 0.535, "median_distance_angstrom": 1.764}, "La": {"number": 2.324, "median_distance_angstrom": 2.514}, "Si": {"number": 0.641, "median_distance_angstrom": 1.631}}, "Si": {"O": {"number": 4.017, "median_distance_angstrom": 1.631}}}, "spectrum": {"note": "Near and below the gap it includes the defect states that so fast a quench leaves.", "photon_energy_ev": [4.8, 5.3, 5.8, 6.3, 6.8, 7.3, 7.8, 8.3, 8.8], "epsilon_2": [0.0, 0.003, 0.04, 0.262, 0.936, 2.103, 2.672, 2.85, 3.14]}, "notes_on_the_results": {"remarks": ["HSE06's highest filled and lowest empty levels at Γ, which may be a defect's, lie 5.46, 5.44, 5.05, 5.34 eV apart in the cells. It puts the six levels on each side of the gap 1.26 eV further apart, on average, than r²SCAN does.", "Tauc's line is fitted to the cells' mean r²SCAN spectrum of independent electrons, raised by that much, where α is 30,000 to 200,000 cm⁻¹. α first reaches 10,000 cm⁻¹ at 5.95 eV and 100,000 cm⁻¹ at 6.70 eV.", "The cells' own indices are 1.886, 1.844, 1.858, 1.835, and those cells' mean density is 4.885 g/cm³."]}, "run_times": ["melt and quench on the learned potential PET-MAD-S 1.6 (with VASP's single points, to correct its pressure), 6 runs (97 to 100 atoms): 5,161 to 6,052 s each on 4 vCPUs (AMD EPYC).", "r²SCAN+rVV10 relaxation in VASP, 6 runs (97 to 100 atoms): 494 to 1,225 s each on 16 vCPUs (AMD EPYC).", "r²SCAN response to a field in VASP, 4 runs (100 atoms): 1,219 to 2,667 s each on 16 vCPUs (AMD EPYC, Intel Xeon).", "r²SCAN+rVV10 force constants in VASP, 4 runs (100 atoms): 1,129 to 1,987 s each on 16 vCPUs (AMD EPYC).", "r²SCAN+rVV10 elastic constants in VASP, 6 runs (97 to 100 atoms): 1,597 to 2,985 s each on 16 vCPUs (AMD EPYC, Intel Xeon).", "HSE06 levels in VASP, 4 runs (100 atoms): 262 to 398 s each on 16 vCPUs (AMD EPYC, Intel Xeon).", "r²SCAN optical spectrum in VASP, 4 runs (100 atoms): 812 to 1,542 s each on 16 vCPUs (AMD EPYC, Intel Xeon).", "r²SCAN response to a field in VASP (again, by damped steps, as the Born charges had missed their sum rule), 2 runs (100 atoms): 1,663 to 4,048 s each on 16 vCPUs (AMD EPYC, Intel Xeon)."]}